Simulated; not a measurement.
{"formula": "Sc5ZrZn4", "space_group": "P4/mmm", "property": "plasma frequency and Fermi velocity", "method": {"name": "r²SCAN", "program": "The DFT code and BoltzTraP2 26.3.1", "known_error": "In our tests on 28 metals, its plasma frequencies missed the measured ones by 13% in the median and were mostly too high, most of all in the magnets Fe and FeSn, at 1.7 and 2.6 times the measured."}, "notes": ["BoltzTraP2 interpolated the bands from 675 irreducible k-points. The sums over the Fermi surface are at 300 K, without spin–orbit coupling. The plasma frequency is Drude's, unscreened. All electrons are taken to have one mean free path λ, which isn't calculated. Correlations that make electrons heavier are left out."], "structure": {"cell": {"a": 3.297, "c": 18.029}, "sites": [["Sc", "1a", 0, 0, 0], ["Sc", "2g", 0, 0, 0.1868], ["Sc", "2g", 0, 0, 0.3767], ["Zr", "1d", 0.5, 0.5, 0.5], ["Zn", "2h", 0.5, 0.5, 0.0941], ["Zn", "2h", 0.5, 0.5, 0.2808]], "relaxed_in": "r²SCAN", "starting_structure": "a calculated one from the Alexandria database"}, "values": {"plasma_frequency_eV": 3.3, "rms_fermi_velocity_1e5_m_per_s": 3.12, "resistivity_times_mean_free_path_1e-16_ohm_m2": 15.2, "lowest_plasma_frequency_eV": 1.99, "highest_plasma_frequency_eV": 3.79, "resistivity_times_mean_free_path_along_best_axis_1e-16_ohm_m2": 11.9, "resistivity_times_mean_free_path_along_worst_axis_1e-16_ohm_m2": 33.6}, "ground_state": {"method": "r²SCAN", "program": "dft", "energy_above_hull_meV_per_atom": 18, "magnetic_order": "none"}, "notes_on_the_results": {"notes": ["The plasma frequency is 3.79 eV in the ab plane and 1.99 along c, with a root mean square of 3.30. On their own k-mesh, these sums have 0.84 states per eV and atom at the Fermi level.", "The resistivity times λ is 11.9 × 10⁻¹⁶ Ω m² in the ab plane and 33.6 along c, with a harmonic mean of 15.2."]}, "run_times": {"this_property": ["r²SCAN single point with band energies (10 atoms, 288 k-points, bands at 56 k-points): 19 s on 4 vCPUs (AMD EPYC).", "r²SCAN single point with band energies, 6 runs (10 atoms, 288 k-points): from 10 s (bands at 128 k-points) to 22 s (bands at 320 k-points) on 16 vCPUs (AMD EPYC), summing to 1.8 min.", "BoltzTraP2, band interpolation and Boltzmann transport, 4 runs (10 atoms, 9 bands): from 5 s (56 irreducible k-points) to 8 s (675 irreducible k-points) on 4 vCPUs (AMD EPYC), summing to 24 s.", "Together these used 31 vCPU-minutes."]}}